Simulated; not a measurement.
{"formula": "SrMg9Ag3", "space_group": "C2/m", "property": "Bader charges", "method": {"name": "r²SCAN, with Bader's analysis of the density", "program": "our DFT code", "known_error": "In our tests on over 100 crystals, our DFT code's and VASP's mean charges of an element differed by 0.01 e in the median, and by about 0.3 e at most, in perchlorates, where our DFT code's match a calculation with all the electrons."}, "notes": ["Sites are numbered by element in the order of the structure's list, and are given only where an element's atoms differ by 0.05 e or more.", "A Bader charge is not an oxidation state: in a salt it's usually smaller, and in an alloy it also counts how the atoms share the space.", "Our own script averages the atoms' charges, and gives any maximum of the density on a bond between two like atoms of a non-metal or metalloid to those atoms.", "Electrons between the atoms, as in an electride, count as an atom's unless the density has a maximum there."], "values": {"mean_charges_e": {"Sr": 1.26, "Mg": 0.91, "Ag": -3.16}, "charges_of_unlike_sites_e": {"Mg1": 0.64, "Mg2": 1.02, "Mg3": 0.88, "Ag1": -4.39, "Ag2": -2.54}, "mean_basin_volumes_Å3": {"Sr": 21.9, "Mg": 13.6, "Ag": 48.4}}, "structure": {"cell": {"a": 5.673, "b": 14.427, "c": 7.524, "beta": 109.87}, "sites": [["Sr", "2a", 0, 0, 0], ["Mg", "2c", 0, 0, 0.5], ["Mg", "8j", 0.0967, 0.3878, 0.2174], ["Mg", "8j", 0.1626, 0.179, 0.3427], ["Ag", "2d", 0, 0.5, 0.5], ["Ag", "4e", 0.25, 0.25, 0]], "relaxed_in": "r²SCAN", "starting_structure": "a calculated one from the Alexandria database"}, "ground_state": {"method": "r²SCAN", "program": "our DFT code", "energy_above_hull_meV_per_atom": 19, "magnetic_order": "none"}, "run_times": {"this_property": ["Our DFT code, r²SCAN single point with Bader charges (13 atoms, 375 k-points): 36 s on 16 vCPUs (AMD EPYC)."]}}